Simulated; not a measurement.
{"material": "amorphous Si₂Y₂O₇ on GaN", "family": "amorphous insulators on GaN and silicon carbide", "design": {"channel": "GaN", "host": "Si", "guest": "Y", "share": 0.5, "nitrogen": 0}, "what": "one periodic stack of amorphous Si₂Y₂O₇ and GaN(0001), with two interfaces", "formula": "Ga120Y20H18N120O79Si20", "method": "Quenched from the melt with the learned potential PET-MAD, and partly relaxed in r²SCAN with the channel's inner planes held. The barriers use this stack's line-up, HSE06 edges for the channel, and dielectric-dependent PBE0 edges for the vibrating glass. The channel is two mirrored halves, whose backs are capped with hydrogen and face each other across a gap.", "check_against_measurements": {"summary": "Barriers for holes were compared with 18 photoemission values from three groups, mostly of simple oxides on GaN. A change of insulator within one group's values was 0.63 eV off, against 1.03 eV for predicting no change, but among the metal oxides alone it was hardly better than predicting no change. Barriers for electrons failed the same check (1.6 eV off, no better than no change), and oxynitrides, the interface's own dipole and the other properties are unchecked.", "properties": {"barrier for holes": {"bar": "missed, with an error in a change of 0.63 eV, where 0.5 was allowed and predicting no change gives 1.03", "least_change_taken_as_resolved": "0.65 eV"}}, "failed": {"barrier for electrons": "an error in a change of 1.63 eV, against a bar of 0.50 and 1.60 for predicting no change"}}, "known_limit": "Against 12 measured cases on GaN and SiC, ten of this method's conduction edges were within about 0.8 eV, as often high as low. MgO's was about 3 eV too low, and that of an oxide of Al and Ti 1.5 eV too high. So a change in the barrier for electrons between insulators was no better than predicting none.", "caveats": ["By our own rule, a cell is partly crystallised if its cations' strongest Bragg peak is over half a perfect crystal's. Glassy ones have 0.15 to 0.4 of it, and some lie between.", "The hybrid's gaps of these glasses can miss those of real films by about 2 eV either way. Silica's is 9.9 eV against a measured 8.9 (Afanas'ev and Stesmans, 2000), and MgO's barriers on GaN are 2.3 eV for holes and 0.1 for electrons, against a measured 1.2 and 2.8 (Supardan and colleagues, 2019)."], "against_photoemission": "This very pair wasn't compared. In the check's SiO₂ on GaN, the barrier for holes is within 0.1 eV of the median of 2 series of measurements (whose values span 1.2 eV). This design may miss by another amount.", "quench_ps": 13.8, "partly_crystallised": false, "strongest_bragg_peak_of_the_cations": 0.186, "barriers_ev": {"electrons": 2.728, "holes": 1.413}, "r2scan_gap_at_one_k_point_ev": 2.009, "largest_force_left_ev_angstrom": 0.131, "structure_from_learned_potential": {"lattice_angstrom": [[9.567, 5.524, 0.0], [-9.567, 5.524, 0.0], [0.0, 0.0, 46.34]], "sites_fractional": [["Ga", 0.9986, 0.4967, 0.6049], ["Ga", 0.1672, 0.8292, 0.6075], ["Ga", 0.0, 0.9974, 0.6042], ["Ga", 0.1675, 0.323, 0.6062], ["Ga", 0.3325, 0.6604, 0.6048], ["Ga", 0.3419, 0.1628, 0.6043], ["Ga", 0.4967, 0.493, 0.6064], ["Ga", 0.666, 0.8335, 0.6025], ["Ga", 0.4956, 0.9892, 0.6056], ["Ga", 0.6671, 0.3295, 0.6029], ["Ga", 0.833, 0.6652, 0.5979], ["Ga", 0.8331, 0.1605, 0.6092], ["N", 0.165, 0.6615, 0.5922], ["N", 0.3331, 0.994, 0.5911], ["N", 0.1726, 0.1613, 0.5915], ["N", 0.3311, 0.4916, 0.5921], ["N", 0.497, 0.8268, 0.5894], ["N", 0.5032, 0.3325, 0.5901], ["N", 0.6635, 0.6618, 0.592], ["N", 0.8342, 0.9991, 0.5908], ["N", 0.6658, 0.1608, 0.5931], ["N", 0.8335, 0.4979, 0.5905], ["N", 0.0002, 0.8306, 0.5912], ["N", 0.0007, 0.3289, 0.5931], ["Ga", 0.1669, 0.6666, 0.5499], ["Ga", 0.3336, 0.9992, 0.5495], ["Ga", 0.1682, 0.1667, 0.5494], ["Ga", 0.3326, 0.4987, 0.5498], ["Ga", 0.4989, 0.8328, 0.5485], ["Ga", 0.4999, 0.3332, 0.5488], ["Ga", 0.6642, 0.6657, 0.5486], ["Ga", 0.8337, 0.001, 0.5493], ["Ga", 0.6667, 0.1645, 0.5501], ["Ga", 0.8337, 0.4984, 0.548], ["Ga", 0.0025, 0.8351, 0.5487], ["Ga", 1.0, 0.3318, 0.5503], ["N", 0.0, 0.5, 0.5356], ["N", 0.1667, 0.8333, 0.5356], ["N", 0.0, 0.0, 0.5356], ["N", 0.1667, 0.3333, 0.5356], ["N", 0.3333, 0.6667, 0.5356], ["N", 0.3333, 0.1667, 0.5356], ["N", 0.5, 0.5, 0.5356], ["N", 0.6667, 0.8333, 0.5356], ["N", 0.5, 0.0, 0.5356], ["N", 0.6667, 0.3333, 0.5356], ["N", 0.8333, 0.6667, 0.5356], ["N", 0.8333, 0.1667, 0.5356], ["Ga", 0.0, 0.5, 0.4934], ["Ga", 0.1667, 0.8333, 0.4934], ["Ga", 0.0, 0.0, 0.4934], ["Ga", 0.1667, 0.3333, 0.4934], ["Ga", 0.3333, 0.6667, 0.4934], ["Ga", 0.3333, 0.1667, 0.4934], ["Ga", 0.5, 0.5, 0.4934], ["Ga", 0.6667, 0.8333, 0.4934], ["Ga", 0.5, 0.0, 0.4934], ["Ga", 0.6667, 0.3333, 0.4934], ["Ga", 0.8333, 0.6667, 0.4934], ["Ga", 0.8333, 0.1667, 0.4934], ["N", 0.1667, 0.6667, 0.4796], ["N", 0.3333, 1.0, 0.4796], ["N", 0.1667, 0.1667, 0.4796], ["N", 0.3333, 0.5, 0.4796], ["N", 0.5, 0.8333, 0.4796], ["N", 0.5, 0.3333, 0.4796], ["N", 0.6667, 0.6667, 0.4796], ["N", 0.8333, 1.0, 0.4796], ["N", 0.6667, 0.1667, 0.4796], ["N", 0.8333, 0.5, 0.4796], ["N", 0.0, 0.8333, 0.4796], ["N", 1.0, 0.3333, 0.4796], ["Ga", 0.1667, 0.6667, 0.4373], ["Ga", 0.3333, 1.0, 0.4373], ["Ga", 0.1667, 0.1667, 0.4373], ["Ga", 0.3333, 0.5, 0.4373], ["Ga", 0.5, 0.8333, 0.4373], ["Ga", 0.5, 0.3333, 0.4373], ["Ga", 0.6667, 0.6667, 0.4373], ["Ga", 0.8333, 1.0, 0.4373], ["Ga", 0.6667, 0.1667, 0.4373], ["Ga", 0.8333, 0.5, 0.4373], ["Ga", 0.0, 0.8333, 0.4373], ["Ga", 1.0, 0.3333, 0.4373], ["N", 0.0, 0.5, 0.4235], ["N", 0.1667, 0.8333, 0.4235], ["N", 0.0, 0.0, 0.4235], ["N", 0.1667, 0.3333, 0.4235], ["N", 0.3333, 0.6667, 0.4235], ["N", 0.3333, 0.1667, 0.4235], ["N", 0.5, 0.5, 0.4235], ["N", 0.6667, 0.8333, 0.4235], ["N", 0.5, 0.0, 0.4235], ["N", 0.6667, 0.3333, 0.4235], ["N", 0.8333, 0.6667, 0.4235], ["N", 0.8333, 0.1667, 0.4235], ["Ga", 0.0, 0.5, 0.3813], ["Ga", 0.1667, 0.8333, 0.3813], ["Ga", 0.0, 0.0, 0.3813], ["Ga", 0.1667, 0.3333, 0.3813], ["Ga", 0.3333, 0.6667, 0.3813], ["Ga", 0.3333, 0.1667, 0.3813], ["Ga", 0.5, 0.5, 0.3813], ["Ga", 0.6667, 0.8333, 0.3813], ["Ga", 0.5, 0.0, 0.3813], ["Ga", 0.6667, 0.3333, 0.3813], ["Ga", 0.8333, 0.6667, 0.3813], ["Ga", 0.8333, 0.1667, 0.3813], ["N", 0.1667, 0.6667, 0.3675], ["N", 0.3333, 1.0, 0.3675], ["N", 0.1667, 0.1667, 0.3675], ["N", 0.3333, 0.5, 0.3675], ["N", 0.5, 0.8333, 0.3675], ["N", 0.5, 0.3333, 0.3675], ["N", 0.6667, 0.6667, 0.3675], ["N", 0.8333, 1.0, 0.3675], ["N", 0.6667, 0.1667, 0.3675], ["N", 0.8333, 0.5, 0.3675], ["N", 0.0, 0.8333, 0.3675], ["N", 1.0, 0.3333, 0.3675], ["H", 0.3333, 1.0, 0.3455], ["H", 0.1667, 0.1667, 0.3455], ["H", 0.3333, 0.5, 0.3455], ["H", 0.5, 0.8333, 0.3455], ["H", 0.6667, 0.6667, 0.3455], ["H", 0.6667, 0.1667, 0.3455], ["H", 0.8333, 0.5, 0.3455], ["H", 0.0, 0.8333, 0.3455], ["H", 1.0, 0.3333, 0.3455], ["Ga", 0.0073, 0.5053, 0.9967], ["Ga", 0.1699, 0.8312, 0.9994], ["Ga", 0.0034, 0.9989, 0.0005], ["Ga", 0.1677, 0.3316, 0.0018], ["Ga", 0.3369, 0.6678, 0.0005], ["Ga", 0.337, 0.1669, 0.0005], ["Ga", 0.4936, 0.5002, 0.9994], ["Ga", 0.6737, 0.8303, 0.0004], ["Ga", 0.5038, 0.9973, 0.9999], ["Ga", 0.6695, 0.3276, 0.0016], ["Ga", 0.8277, 0.6579, 0.0006], ["Ga", 0.8373, 0.1669, 0.9999], ["N", 0.1695, 0.6662, 0.0141], ["N", 0.3372, 0.9994, 0.013], ["N", 0.1687, 0.1647, 0.0149], ["N", 0.3304, 0.4987, 0.0149], ["N", 0.5061, 0.8337, 0.0138], ["N", 0.504, 0.3346, 0.0132], ["N", 0.6637, 0.661, 0.0149], ["N", 0.8385, 0.0014, 0.0137], ["N", 0.6683, 0.1624, 0.0148], ["N", 0.8377, 0.4953, 0.0132], ["N", 0.999, 0.829, 0.0128], ["N", 0.0018, 0.3365, 0.0127], ["Ga", 0.1666, 0.666, 0.0557], ["Ga", 0.3339, 0.9997, 0.0556], ["Ga", 0.1668, 0.1663, 0.0565], ["Ga", 0.3334, 0.5002, 0.0564], ["Ga", 0.5009, 0.8335, 0.0559], ["Ga", 0.5006, 0.3342, 0.0557], ["Ga", 0.6659, 0.6657, 0.0562], ["Ga", 0.834, 0.0004, 0.0559], ["Ga", 0.6667, 0.1658, 0.0564], ["Ga", 0.8348, 0.4995, 0.0557], ["Ga", 0.0, 0.8328, 0.0555], ["Ga", 0.0001, 0.3347, 0.0554], ["N", 0.0, 0.5, 0.0699], ["N", 0.1667, 0.8333, 0.0699], ["N", 0.0, 0.0, 0.0699], ["N", 0.1667, 0.3333, 0.0699], ["N", 0.3333, 0.6667, 0.0699], ["N", 0.3333, 0.1667, 0.0699], ["N", 0.5, 0.5, 0.0699], ["N", 0.6667, 0.8333, 0.0699], ["N", 0.5, 0.0, 0.0699], ["N", 0.6667, 0.3333, 0.0699], ["N", 0.8333, 0.6667, 0.0699], ["N", 0.8333, 0.1667, 0.0699], ["Ga", 0.0, 0.5, 0.1121], ["Ga", 0.1667, 0.8333, 0.1121], ["Ga", 0.0, 0.0, 0.1121], ["Ga", 0.1667, 0.3333, 0.1121], ["Ga", 0.3333, 0.6667, 0.1121], ["Ga", 0.3333, 0.1667, 0.1121], ["Ga", 0.5, 0.5, 0.1121], ["Ga", 0.6667, 0.8333, 0.1121], ["Ga", 0.5, 0.0, 0.1121], ["Ga", 0.6667, 0.3333, 0.1121], ["Ga", 0.8333, 0.6667, 0.1121], ["Ga", 0.8333, 0.1667, 0.1121], ["N", 0.1667, 0.6667, 0.1259], ["N", 0.3333, 1.0, 0.1259], ["N", 0.1667, 0.1667, 0.1259], ["N", 0.3333, 0.5, 0.1259], ["N", 0.5, 0.8333, 0.1259], ["N", 0.5, 0.3333, 0.1259], ["N", 0.6667, 0.6667, 0.1259], ["N", 0.8333, 1.0, 0.1259], ["N", 0.6667, 0.1667, 0.1259], ["N", 0.8333, 0.5, 0.1259], ["N", 0.0, 0.8333, 0.1259], ["N", 1.0, 0.3333, 0.1259], ["Ga", 0.1667, 0.6667, 0.1681], ["Ga", 0.3333, 1.0, 0.1681], ["Ga", 0.1667, 0.1667, 0.1681], ["Ga", 0.3333, 0.5, 0.1681], ["Ga", 0.5, 0.8333, 0.1681], ["Ga", 0.5, 0.3333, 0.1681], ["Ga", 0.6667, 0.6667, 0.1681], ["Ga", 0.8333, 1.0, 0.1681], ["Ga", 0.6667, 0.1667, 0.1681], ["Ga", 0.8333, 0.5, 0.1681], ["Ga", 0.0, 0.8333, 0.1681], ["Ga", 1.0, 0.3333, 0.1681], ["N", 0.0, 0.5, 0.182], ["N", 0.1667, 0.8333, 0.182], ["N", 0.0, 0.0, 0.182], ["N", 0.1667, 0.3333, 0.182], ["N", 0.3333, 0.6667, 0.182], ["N", 0.3333, 0.1667, 0.182], ["N", 0.5, 0.5, 0.182], ["N", 0.6667, 0.8333, 0.182], ["N", 0.5, 0.0, 0.182], ["N", 0.6667, 0.3333, 0.182], ["N", 0.8333, 0.6667, 0.182], ["N", 0.8333, 0.1667, 0.182], ["Ga", 0.0, 0.5, 0.2242], ["Ga", 0.1667, 0.8333, 0.2242], ["Ga", 0.0, 0.0, 0.2242], ["Ga", 0.1667, 0.3333, 0.2242], ["Ga", 0.3333, 0.6667, 0.2242], ["Ga", 0.3333, 0.1667, 0.2242], ["Ga", 0.5, 0.5, 0.2242], ["Ga", 0.6667, 0.8333, 0.2242], ["Ga", 0.5, 0.0, 0.2242], ["Ga", 0.6667, 0.3333, 0.2242], ["Ga", 0.8333, 0.6667, 0.2242], ["Ga", 0.8333, 0.1667, 0.2242], ["N", 0.1667, 0.6667, 0.238], ["N", 0.3333, 1.0, 0.238], ["N", 0.1667, 0.1667, 0.238], ["N", 0.3333, 0.5, 0.238], ["N", 0.5, 0.8333, 0.238], ["N", 0.5, 0.3333, 0.238], ["N", 0.6667, 0.6667, 0.238], ["N", 0.8333, 1.0, 0.238], ["N", 0.6667, 0.1667, 0.238], ["N", 0.8333, 0.5, 0.238], ["N", 0.0, 0.8333, 0.238], ["N", 1.0, 0.3333, 0.238], ["H", 0.3333, 1.0, 0.26], ["H", 0.1667, 0.1667, 0.26], ["H", 0.3333, 0.5, 0.26], ["H", 0.5, 0.8333, 0.26], ["H", 0.6667, 0.6667, 0.26], ["H", 0.6667, 0.1667, 0.26], ["H", 0.8333, 0.5, 0.26], ["H", 0.0, 0.8333, 0.26], ["H", 1.0, 0.3333, 0.26], ["O", 0.8292, 0.0624, 0.8613], ["O", 0.1845, 0.1943, 0.9161], ["O", 0.1885, 0.974, 0.7452], ["Y", 0.8233, 0.7643, 0.7606], ["Si", 0.4505, 0.8878, 0.8308], ["Y", 0.6097, 0.4526, 0.9407], ["O", 0.1089, 0.2534, 0.82], ["O", 0.6335, 0.3856, 0.7489], ["Y", 0.7816, 0.9781, 0.6788], ["O", 0.3842, 0.5884, 0.738], ["O", 0.2466, 0.0121, 0.8941], ["O", 0.0627, 0.8835, 0.85], ["Si", 0.1333, 0.8063, 0.7389], ["Si", 0.3437, 0.0891, 0.7631], ["O", 0.9732, 0.7431, 0.7253], ["O", 0.6768, 0.8554, 0.7655], ["O", 0.8383, 0.5947, 0.6757], ["Y", 0.0076, 0.3387, 0.7873], ["O", 0.7913, 0.5795, 0.7876], ["O", 0.3157, 0.1746, 0.9611], ["O", 0.6666, 0.5345, 0.8512], ["O", 0.7967, 0.6242, 0.962], ["O", 0.4108, 0.1807, 0.6427], ["O", 0.4646, 0.0525, 0.7555], ["Si", 0.1813, 0.3237, 0.8511], ["O", 0.5375, 0.3294, 0.6917], ["O", 0.338, 0.4517, 0.8509], ["Si", 0.1735, 0.1697, 0.9508], ["Si", 0.1475, 0.0795, 0.8905], ["Si", 0.8231, 0.4493, 0.6652], ["O", 0.3623, 0.6602, 0.6437], ["O", 0.9945, 0.0128, 0.6428], ["O", 0.2831, 0.3658, 0.7071], ["Y", 0.862, 0.8008, 0.9328], ["O", 0.1608, 0.3054, 0.9616], ["O", 0.6711, 0.1533, 0.9129], ["Si", 0.7046, 0.4854, 0.8812], ["Y", 0.5299, 0.6298, 0.8648], ["Si", 0.5166, 0.3326, 0.6577], ["O", 0.8511, 0.3794, 0.7657], ["O", 0.7192, 0.6061, 0.9047], ["O", 0.0327, 0.0201, 0.9596], ["Y", 0.858, 0.2802, 0.8731], ["Y", 0.6433, 0.2178, 0.7226], ["Si", 0.0999, 0.1363, 0.6639], ["O", 0.3566, 0.228, 0.7476], ["O", 0.1884, 0.1758, 0.8616], ["O", 0.2448, 0.8081, 0.7166], ["O", 0.2075, 0.6756, 0.9135], ["O", 0.8437, 0.4738, 0.8774], ["O", 0.2006, 0.0998, 0.6825], ["O", 0.9233, 0.9859, 0.7417], ["O", 0.9765, 0.9732, 0.894], ["Y", 0.025, 0.3566, 0.6747], ["Y", 0.1448, 0.1533, 0.7276], ["O", 0.8452, 0.1088, 0.7801], ["O", 0.7263, 0.0497, 0.7257], ["Y", 0.1184, 0.0471, 0.8189], ["O", 0.0057, 0.155, 0.6896], ["O", 0.1365, 0.4971, 0.7079], ["O", 0.5814, 0.0331, 0.8154], ["O", 0.6531, 0.2898, 0.9605], ["Y", 0.1571, 0.7861, 0.8749], ["Y", 0.2583, 0.5097, 0.9311], ["O", 0.5345, 0.8169, 0.6888], ["Si", 0.7959, 0.0093, 0.7523], ["Y", 0.7489, 0.9531, 0.8164], ["Y", 0.5431, 0.8179, 0.935], ["Si", 0.4915, 0.8046, 0.6553], ["O", 0.0426, 0.5406, 0.9565], ["O", 0.4428, 0.6317, 0.9063], ["O", 0.6392, 0.3031, 0.8014], ["O", 0.4674, 0.9342, 0.6442], ["O", 0.5319, 0.8005, 0.8357], ["Y", 0.4925, 0.4452, 0.7267], ["Y", 0.8757, 0.6962, 0.8306], ["O", 0.4623, 0.4877, 0.9604], ["O", 0.3272, 0.8157, 0.8073], ["O", 0.8209, 0.3494, 0.6903], ["O", 0.498, 0.0375, 0.6999], ["Si", 0.2346, 0.4604, 0.7271], ["O", 0.721, 0.8684, 0.9048], ["O", 0.4984, 0.4575, 0.645], ["O", 0.0813, 0.3486, 0.8732], ["O", 0.8208, 0.1792, 0.9605], ["O", 0.6789, 0.3684, 0.6441], ["O", 0.3607, 0.6757, 0.9615], ["O", 0.1663, 0.5478, 0.7941], ["O", 0.1175, 0.7389, 0.7709], ["Si", 0.8447, 0.7044, 0.7], ["O", 0.8625, 0.842, 0.6863], ["O", 0.7092, 0.6369, 0.7213], ["O", 0.6266, 0.2094, 0.8553], ["O", 0.1647, 0.8393, 0.6453], ["O", 0.7733, 0.8128, 0.8531], ["Si", 0.1673, 0.6876, 0.8006], ["O", 0.1812, 0.8199, 0.9606], ["Y", 0.4637, 0.8612, 0.7293], ["Si", 0.8249, 0.933, 0.878], ["Si", 0.7363, 0.4179, 0.7762], ["O", 0.2938, 0.0752, 0.796], ["O", 0.8376, 0.1603, 0.648], ["Si", 0.6777, 0.1622, 0.9481], ["O", 0.8348, 0.2592, 0.825], ["O", 0.9045, 0.8782, 0.8019], ["O", 0.5691, 0.3483, 0.8967], ["O", 0.5424, 0.0111, 0.9591], ["O", 0.0166, 0.7347, 0.9166], ["O", 0.0699, 0.6718, 0.8286], ["O", 0.1321, 0.3322, 0.75], ["Si", 0.1073, 0.6908, 0.9381], ["Si", 0.6689, 0.2054, 0.8222], ["O", 0.702, 0.8254, 0.9616], ["Y", 0.3113, 0.977, 0.6752], ["Y", 0.4813, 0.1232, 0.8886], ["O", 0.9556, 0.4779, 0.6444], ["O", 0.6443, 0.838, 0.6415], ["O", 0.1598, 0.2876, 0.6461], ["O", 0.393, 0.9169, 0.8609]]}, "structure_after_r2scan": {"lattice_angstrom": [[9.567, 5.524, 0.0], [-9.567, 5.524, 0.0], [0.0, 0.0, 46.34]], "sites_fractional": [["Ga", 0.9987, 0.5011, 0.6057], ["Ga", 0.1682, 0.8353, 0.6081], ["Ga", 0.001, 0.0023, 0.6046], ["Ga", 0.1671, 0.3286, 0.6065], ["Ga", 0.3328, 0.6652, 0.6053], ["Ga", 0.3423, 0.1684, 0.6048], ["Ga", 0.4975, 0.4982, 0.6061], ["Ga", 0.6658, 0.8382, 0.604], ["Ga", 0.4957, 0.9945, 0.6059], ["Ga", 0.6675, 0.3338, 0.6037], ["Ga", 0.8336, 0.6695, 0.5988], ["Ga", 0.8333, 0.1655, 0.6096], ["N", 0.1651, 0.6663, 0.5927], ["N", 0.3341, 0.9999, 0.5914], ["N", 0.1734, 0.167, 0.5917], ["N", 0.3316, 0.4968, 0.5923], ["N", 0.4974, 0.8314, 0.5899], ["N", 0.5044, 0.337, 0.5904], ["N", 0.6645, 0.6673, 0.5923], ["N", 0.8338, 0.0025, 0.5913], ["N", 0.6656, 0.1653, 0.5932], ["N", 0.8336, 0.5015, 0.591], ["N", 0.0006, 0.8348, 0.5915], ["N", 0.0007, 0.3338, 0.5932], ["Ga", 0.1669, 0.6671, 0.5502], ["Ga", 0.3338, 1.0, 0.5497], ["Ga", 0.1684, 0.1675, 0.5496], ["Ga", 0.3325, 0.4993, 0.55], ["Ga", 0.4991, 0.8333, 0.5489], ["Ga", 0.5001, 0.3335, 0.549], ["Ga", 0.6645, 0.6667, 0.549], ["Ga", 0.8334, 0.0013, 0.5497], ["Ga", 0.6665, 0.1651, 0.5503], ["Ga", 0.8337, 0.4989, 0.5484], ["Ga", 0.0024, 0.8355, 0.549], ["Ga", 0.9999, 0.3326, 0.5506], ["N", 0.0, 0.5, 0.5356], ["N", 0.1667, 0.8333, 0.5356], ["N", 0.0, 0.0, 0.5356], ["N", 0.1667, 0.3333, 0.5356], ["N", 0.3333, 0.6667, 0.5356], ["N", 0.3333, 0.1667, 0.5356], ["N", 0.5, 0.5, 0.5356], ["N", 0.6667, 0.8333, 0.5356], ["N", 0.5, 0.0, 0.5356], ["N", 0.6667, 0.3333, 0.5356], ["N", 0.8333, 0.6667, 0.5356], ["N", 0.8333, 0.1667, 0.5356], ["Ga", 0.0, 0.5, 0.4934], ["Ga", 0.1667, 0.8333, 0.4934], ["Ga", 0.0, 0.0, 0.4934], ["Ga", 0.1667, 0.3333, 0.4934], ["Ga", 0.3333, 0.6667, 0.4934], ["Ga", 0.3333, 0.1667, 0.4934], ["Ga", 0.5, 0.5, 0.4934], ["Ga", 0.6667, 0.8333, 0.4934], ["Ga", 0.5, 0.0, 0.4934], ["Ga", 0.6667, 0.3333, 0.4934], ["Ga", 0.8333, 0.6667, 0.4934], ["Ga", 0.8333, 0.1667, 0.4934], ["N", 0.1667, 0.6667, 0.4796], ["N", 0.3333, 1.0, 0.4796], ["N", 0.1667, 0.1667, 0.4796], ["N", 0.3333, 0.5, 0.4796], ["N", 0.5, 0.8333, 0.4796], ["N", 0.5, 0.3333, 0.4796], ["N", 0.6667, 0.6667, 0.4796], ["N", 0.8333, 1.0, 0.4796], ["N", 0.6667, 0.1667, 0.4796], ["N", 0.8333, 0.5, 0.4796], ["N", 0.0, 0.8333, 0.4796], ["N", 1.0, 0.3333, 0.4796], ["Ga", 0.1667, 0.6667, 0.4373], ["Ga", 0.3333, 1.0, 0.4373], ["Ga", 0.1667, 0.1667, 0.4373], ["Ga", 0.3333, 0.5, 0.4373], ["Ga", 0.5, 0.8333, 0.4373], ["Ga", 0.5, 0.3333, 0.4373], ["Ga", 0.6667, 0.6667, 0.4373], ["Ga", 0.8333, 1.0, 0.4373], ["Ga", 0.6667, 0.1667, 0.4373], ["Ga", 0.8333, 0.5, 0.4373], ["Ga", 0.0, 0.8333, 0.4373], ["Ga", 1.0, 0.3333, 0.4373], ["N", 0.0, 0.5, 0.4235], ["N", 0.1667, 0.8333, 0.4235], ["N", 0.0, 0.0, 0.4235], ["N", 0.1667, 0.3333, 0.4235], ["N", 0.3333, 0.6667, 0.4235], ["N", 0.3333, 0.1667, 0.4235], ["N", 0.5, 0.5, 0.4235], ["N", 0.6667, 0.8333, 0.4235], ["N", 0.5, 0.0, 0.4235], ["N", 0.6667, 0.3333, 0.4235], ["N", 0.8333, 0.6667, 0.4235], ["N", 0.8333, 0.1667, 0.4235], ["Ga", 0.0, 0.5, 0.3813], ["Ga", 0.1667, 0.8333, 0.3813], ["Ga", 0.0, 0.0, 0.3813], ["Ga", 0.1667, 0.3333, 0.3813], ["Ga", 0.3333, 0.6667, 0.3813], ["Ga", 0.3333, 0.1667, 0.3813], ["Ga", 0.5, 0.5, 0.3813], ["Ga", 0.6667, 0.8333, 0.3813], ["Ga", 0.5, 0.0, 0.3813], ["Ga", 0.6667, 0.3333, 0.3813], ["Ga", 0.8333, 0.6667, 0.3813], ["Ga", 0.8333, 0.1667, 0.3813], ["N", 0.1667, 0.6667, 0.3675], ["N", 0.3333, 1.0, 0.3675], ["N", 0.1667, 0.1667, 0.3675], ["N", 0.3333, 0.5, 0.3675], ["N", 0.5, 0.8333, 0.3675], ["N", 0.5, 0.3333, 0.3675], ["N", 0.6667, 0.6667, 0.3675], ["N", 0.8333, 1.0, 0.3675], ["N", 0.6667, 0.1667, 0.3675], ["N", 0.8333, 0.5, 0.3675], ["N", 0.0, 0.8333, 0.3675], ["N", 1.0, 0.3333, 0.3675], ["H", 0.3333, 1.0, 0.3455], ["H", 0.1667, 0.1667, 0.3455], ["H", 0.3333, 0.5, 0.3455], ["H", 0.5, 0.8333, 0.3455], ["H", 0.6667, 0.6667, 0.3455], ["H", 0.6667, 0.1667, 0.3455], ["H", 0.8333, 0.5, 0.3455], ["H", 0.0, 0.8333, 0.3455], ["H", 1.0, 0.3333, 0.3455], ["Ga", 0.0029, 0.5072, 0.9963], ["Ga", 0.1677, 0.8329, 0.9996], ["Ga", 0.0023, 0.0014, 0.0007], ["Ga", 0.1668, 0.3336, 0.0007], ["Ga", 0.3297, 0.663, 0.0002], ["Ga", 0.3333, 0.1687, 0.9994], ["Ga", 0.4951, 0.5026, 0.0005], ["Ga", 0.6712, 0.8318, 0.0005], ["Ga", 0.5014, 0.9987, 0.9997], ["Ga", 0.666, 0.3277, 0.0022], ["Ga", 0.8281, 0.6622, 0.0008], ["Ga", 0.8355, 0.1685, 0.9994], ["N", 0.1653, 0.6664, 0.014], ["N", 0.3356, 0.0017, 0.0126], ["N", 0.1671, 0.1673, 0.0148], ["N", 0.329, 0.4983, 0.015], ["N", 0.5007, 0.8322, 0.0129], ["N", 0.5008, 0.3338, 0.0135], ["N", 0.6648, 0.665, 0.0154], ["N", 0.8364, 0.0032, 0.0136], ["N", 0.6666, 0.1625, 0.0147], ["N", 0.8345, 0.4967, 0.0132], ["N", 0.9989, 0.8321, 0.0132], ["N", 0.0005, 0.3387, 0.0121], ["Ga", 0.166, 0.666, 0.0556], ["Ga", 0.3338, 0.0004, 0.0553], ["Ga", 0.1669, 0.167, 0.0563], ["Ga", 0.3328, 0.4998, 0.0564], ["Ga", 0.5, 0.8331, 0.0555], ["Ga", 0.4997, 0.3335, 0.0557], ["Ga", 0.6663, 0.6663, 0.0565], ["Ga", 0.8339, 0.0007, 0.0558], ["Ga", 0.6666, 0.1656, 0.0564], ["Ga", 0.8346, 0.4998, 0.0556], ["Ga", 0.9999, 0.8332, 0.0556], ["Ga", 0.0002, 0.3351, 0.055], ["N", 0.0, 0.5, 0.0699], ["N", 0.1667, 0.8333, 0.0699], ["N", 0.0, 0.0, 0.0699], ["N", 0.1667, 0.3333, 0.0699], ["N", 0.3333, 0.6667, 0.0699], ["N", 0.3333, 0.1667, 0.0699], ["N", 0.5, 0.5, 0.0699], ["N", 0.6667, 0.8333, 0.0699], ["N", 0.5, 0.0, 0.0699], ["N", 0.6667, 0.3333, 0.0699], ["N", 0.8333, 0.6667, 0.0699], ["N", 0.8333, 0.1667, 0.0699], ["Ga", 0.0, 0.5, 0.1121], ["Ga", 0.1667, 0.8333, 0.1121], ["Ga", 0.0, 0.0, 0.1121], ["Ga", 0.1667, 0.3333, 0.1121], ["Ga", 0.3333, 0.6667, 0.1121], ["Ga", 0.3333, 0.1667, 0.1121], ["Ga", 0.5, 0.5, 0.1121], ["Ga", 0.6667, 0.8333, 0.1121], ["Ga", 0.5, 0.0, 0.1121], ["Ga", 0.6667, 0.3333, 0.1121], ["Ga", 0.8333, 0.6667, 0.1121], ["Ga", 0.8333, 0.1667, 0.1121], ["N", 0.1667, 0.6667, 0.1259], ["N", 0.3333, 1.0, 0.1259], ["N", 0.1667, 0.1667, 0.1259], ["N", 0.3333, 0.5, 0.1259], ["N", 0.5, 0.8333, 0.1259], ["N", 0.5, 0.3333, 0.1259], ["N", 0.6667, 0.6667, 0.1259], ["N", 0.8333, 1.0, 0.1259], ["N", 0.6667, 0.1667, 0.1259], ["N", 0.8333, 0.5, 0.1259], ["N", 0.0, 0.8333, 0.1259], ["N", 1.0, 0.3333, 0.1259], ["Ga", 0.1667, 0.6667, 0.1681], ["Ga", 0.3333, 1.0, 0.1681], ["Ga", 0.1667, 0.1667, 0.1681], ["Ga", 0.3333, 0.5, 0.1681], ["Ga", 0.5, 0.8333, 0.1681], ["Ga", 0.5, 0.3333, 0.1681], ["Ga", 0.6667, 0.6667, 0.1681], ["Ga", 0.8333, 1.0, 0.1681], ["Ga", 0.6667, 0.1667, 0.1681], ["Ga", 0.8333, 0.5, 0.1681], ["Ga", 0.0, 0.8333, 0.1681], ["Ga", 1.0, 0.3333, 0.1681], ["N", 0.0, 0.5, 0.182], ["N", 0.1667, 0.8333, 0.182], ["N", 0.0, 0.0, 0.182], ["N", 0.1667, 0.3333, 0.182], ["N", 0.3333, 0.6667, 0.182], ["N", 0.3333, 0.1667, 0.182], ["N", 0.5, 0.5, 0.182], ["N", 0.6667, 0.8333, 0.182], ["N", 0.5, 0.0, 0.182], ["N", 0.6667, 0.3333, 0.182], ["N", 0.8333, 0.6667, 0.182], ["N", 0.8333, 0.1667, 0.182], ["Ga", 0.0, 0.5, 0.2242], ["Ga", 0.1667, 0.8333, 0.2242], ["Ga", 0.0, 0.0, 0.2242], ["Ga", 0.1667, 0.3333, 0.2242], ["Ga", 0.3333, 0.6667, 0.2242], ["Ga", 0.3333, 0.1667, 0.2242], ["Ga", 0.5, 0.5, 0.2242], ["Ga", 0.6667, 0.8333, 0.2242], ["Ga", 0.5, 0.0, 0.2242], ["Ga", 0.6667, 0.3333, 0.2242], ["Ga", 0.8333, 0.6667, 0.2242], ["Ga", 0.8333, 0.1667, 0.2242], ["N", 0.1667, 0.6667, 0.238], ["N", 0.3333, 1.0, 0.238], ["N", 0.1667, 0.1667, 0.238], ["N", 0.3333, 0.5, 0.238], ["N", 0.5, 0.8333, 0.238], ["N", 0.5, 0.3333, 0.238], ["N", 0.6667, 0.6667, 0.238], ["N", 0.8333, 1.0, 0.238], ["N", 0.6667, 0.1667, 0.238], ["N", 0.8333, 0.5, 0.238], ["N", 0.0, 0.8333, 0.238], ["N", 1.0, 0.3333, 0.238], ["H", 0.3333, 1.0, 0.26], ["H", 0.1667, 0.1667, 0.26], ["H", 0.3333, 0.5, 0.26], ["H", 0.5, 0.8333, 0.26], ["H", 0.6667, 0.6667, 0.26], ["H", 0.6667, 0.1667, 0.26], ["H", 0.8333, 0.5, 0.26], ["H", 0.0, 0.8333, 0.26], ["H", 1.0, 0.3333, 0.26], ["O", 0.8057, 0.077, 0.8619], ["O", 0.1621, 0.1837, 0.9145], ["O", 0.1823, 0.9994, 0.7453], ["Y", 0.8229, 0.7792, 0.762], ["Si", 0.4373, 0.906, 0.83], ["Y", 0.619, 0.4646, 0.9415], ["O", 0.0861, 0.2743, 0.8228], ["O", 0.6196, 0.4112, 0.7504], ["Y", 0.772, 0.9968, 0.6799], ["O", 0.376, 0.5965, 0.741], ["O", 0.2371, 0.0209, 0.8956], ["O", 0.0596, 0.9354, 0.8576], ["Si", 0.1278, 0.833, 0.7385], ["Si", 0.3348, 0.1165, 0.7636], ["O", 0.9695, 0.7682, 0.7242], ["O", 0.6747, 0.8689, 0.7678], ["O", 0.8345, 0.6083, 0.6763], ["Y", 0.9888, 0.3547, 0.7889], ["O", 0.7855, 0.5945, 0.7901], ["O", 0.3066, 0.1753, 0.9603], ["O", 0.6449, 0.5508, 0.8515], ["O", 0.8043, 0.6397, 0.962], ["O", 0.4109, 0.1943, 0.6435], ["O", 0.4571, 0.0823, 0.756], ["Si", 0.164, 0.3399, 0.8541], ["O", 0.5352, 0.3486, 0.6924], ["O", 0.3176, 0.471, 0.8522], ["Si", 0.1641, 0.1692, 0.9489], ["Si", 0.1181, 0.0658, 0.8867], ["Si", 0.8257, 0.4644, 0.6662], ["O", 0.3557, 0.6697, 0.6446], ["O", 0.9976, 0.0264, 0.6428], ["O", 0.2609, 0.3863, 0.7067], ["Y", 0.8496, 0.8148, 0.9334], ["O", 0.1577, 0.3089, 0.9604], ["O", 0.6669, 0.1727, 0.9128], ["Si", 0.6879, 0.5013, 0.8808], ["Y", 0.511, 0.6465, 0.866], ["Si", 0.5187, 0.3468, 0.6583], ["O", 0.8213, 0.3799, 0.7656], ["O", 0.7088, 0.6218, 0.9048], ["O", 0.0241, 0.022, 0.9601], ["Y", 0.8398, 0.2948, 0.8741], ["Y", 0.6443, 0.2484, 0.7244], ["Si", 0.096, 0.1499, 0.6643], ["O", 0.3457, 0.254, 0.7479], ["O", 0.1743, 0.1943, 0.8622], ["O", 0.2432, 0.8356, 0.7173], ["O", 0.1884, 0.6831, 0.9126], ["O", 0.8298, 0.4955, 0.8749], ["O", 0.1973, 0.1175, 0.6838], ["O", 0.9157, 0.0009, 0.7423], ["O", 0.9434, 0.9856, 0.8965], ["Y", 0.0389, 0.3824, 0.6776], ["Y", 0.1337, 0.1721, 0.7281], ["O", 0.8403, 0.1228, 0.7819], ["O", 0.7162, 0.064, 0.7282], ["Y", 0.1063, 0.0761, 0.8194], ["O", 0.9986, 0.1681, 0.6895], ["O", 0.1269, 0.5239, 0.7119], ["O", 0.5703, 0.0514, 0.8152], ["O", 0.6482, 0.2919, 0.9613], ["Y", 0.1511, 0.8064, 0.8767], ["Y", 0.2159, 0.4993, 0.9269], ["O", 0.523, 0.8313, 0.69], ["Si", 0.7892, 0.0228, 0.7541], ["Y", 0.7325, 0.9627, 0.8171], ["Y", 0.5134, 0.7999, 0.9371], ["Si", 0.485, 0.8147, 0.6563], ["O", 0.0244, 0.5437, 0.9554], ["O", 0.4123, 0.6239, 0.9068], ["O", 0.6191, 0.3197, 0.8028], ["O", 0.4644, 0.9457, 0.6447], ["O", 0.515, 0.8158, 0.8352], ["Y", 0.4816, 0.4676, 0.7264], ["Y", 0.8578, 0.7137, 0.8334], ["O", 0.4789, 0.5016, 0.9619], ["O", 0.3182, 0.8373, 0.8052], ["O", 0.8246, 0.3668, 0.6917], ["O", 0.5019, 0.0655, 0.7005], ["Si", 0.2229, 0.4791, 0.7299], ["O", 0.6779, 0.8693, 0.9029], ["O", 0.5003, 0.4706, 0.6449], ["O", 0.0681, 0.3645, 0.8781], ["O", 0.8162, 0.1822, 0.9601], ["O", 0.6805, 0.3798, 0.6451], ["O", 0.328, 0.6533, 0.9611], ["O", 0.1282, 0.5679, 0.7977], ["O", 0.1023, 0.7642, 0.7706], ["Si", 0.837, 0.7218, 0.6997], ["O", 0.8493, 0.8547, 0.6847], ["O", 0.7052, 0.6562, 0.7219], ["O", 0.6094, 0.2214, 0.8562], ["O", 0.1667, 0.8579, 0.6456], ["O", 0.7575, 0.8305, 0.8533], ["Si", 0.152, 0.7197, 0.8011], ["O", 0.1738, 0.8232, 0.9607], ["Y", 0.4642, 0.8971, 0.73], ["Si", 0.7972, 0.9461, 0.8791], ["Si", 0.7184, 0.4327, 0.7778], ["O", 0.2813, 0.1016, 0.7964], ["O", 0.8319, 0.1704, 0.6482], ["Si", 0.6727, 0.1657, 0.9479], ["O", 0.8198, 0.283, 0.8256], ["O", 0.8997, 0.8928, 0.8038], ["O", 0.5598, 0.3629, 0.897], ["O", 0.5377, 0.0131, 0.9585], ["O", 0.0047, 0.7488, 0.917], ["O", 0.069, 0.7311, 0.8293], ["O", 0.1197, 0.3484, 0.7521], ["Si", 0.0905, 0.6974, 0.9381], ["Si", 0.6527, 0.2224, 0.8232], ["O", 0.6897, 0.8288, 0.9614], ["Y", 0.3105, 0.9966, 0.6759], ["Y", 0.4674, 0.137, 0.8905], ["O", 0.959, 0.4921, 0.6456], ["O", 0.638, 0.8469, 0.6427], ["O", 0.1582, 0.3016, 0.6466], ["O", 0.3786, 0.9332, 0.86]]}, "definitions": "The barrier for holes is the channel's valence edge less the insulator's, and that for electrons is the insulator's conduction edge less the channel's. By our own rule, the glass's valence edge passes over one filled level for every 20 anions, which in oxides usually puts it 0.2 to 0.7 eV under the highest, and with nitrogen can put it further. Its conduction edge passes over up to as many empty levels that are spread over fewer than ten atoms.", "run_times": ["r²SCAN and HSE06 on the channel's crystal (4 atoms): 11 s on 16 vCPUs (Intel Xeon).", "melt, quench and vibrations of the glass with PET-MAD, 6 runs (110 atoms): 1,613 to 2,934 s each on 4 vCPUs (AMD EPYC).", "r²SCAN relaxation of the glass in the DFT code, 6 runs (110 atoms): 93 to 789 s each on 16 vCPUs (AMD EPYC, Intel Xeon).", "levels of the glass in the DFT code, once with HSE06 and twice with dielectric-dependent PBE0, 6 runs (110 atoms): 239 to 396 s each on 16 vCPUs (AMD EPYC, Intel Xeon).", "melt and quench of the insulator on the channel with PET-MAD, 10 runs (287 atoms): 650 to 1,681 s each on 16 vCPUs (AMD EPYC, Intel Xeon).", "r²SCAN relaxation of the stack in the DFT code, 10 runs (377 atoms): 355 to 463 s each on 16 vCPUs (AMD EPYC)."]}